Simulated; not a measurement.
{"formula": "KCoC4O4", "space_group": "C2/c", "property": "effective masses", "method": {"name": "r²SCAN without spin–orbit coupling or phonons, as the bare bands' conductivity masses, averaged over each edge's carriers at 300 K", "program": "The DFT code and BoltzTraP2 26.3.1"}, "notes": ["A carrier's mass is the harmonic mean over directions.", "The distance to the next band is the least at one k-point, among the states within 0.1 eV of the edge.", "A density-of-states mass gives the effective density of states at 300 K, and can lie under the conductivity mass where a band isn't parabolic.", "Values are capped at 50 mₑ. A heavier mass is only rough, and the interpolation's noise can make it far too light.", "Coordinates of k are in the reciprocal axes of the conventional cell.", "The remaining notes are on the crystal's structure and ground state.", "The gap in r²SCAN is typically 20 to 30% too narrow, by our tests."], "caution": "Some of these results are doubtful; see the notes after them.", "structure": {"cell": {"a": 21.494, "b": 5.747, "c": 14.009, "beta": 125.97}, "sites": [["K", "8f", 0.1762, 0.0626, 0.065], ["Co", "8f", 0.1213, 0.3062, 0.2546], ["C", "8f", 0.033, 0.1772, 0.1466], ["C", "8f", 0.1047, 0.4795, 0.3397], ["C", "8f", 0.149, 0.4943, 0.6933], ["C", "8f", 0.1847, 0.0837, 0.3398], ["O", "8f", 0.0262, 0.0944, 0.4223], ["O", "8f", 0.0938, 0.4002, 0.8946], ["O", "8f", 0.1681, 0.35, 0.6572], ["O", "8f", 0.2247, 0.0684, 0.8998]], "relaxed_in": "r²SCAN", "starting_structure": "a measured one from the Crystallography Open Database"}, "values": {"electron_mass_mₑ": 9.4, "electron_masses_by_direction_mₑ": {"along b": 5.7, "at 3° from c": 7.8, "at 3° from the normal to the bc plane": "over 50"}, "electron_density_of_states_mass_mₑ": 9.4, "effective_density_of_conduction_states_at_300_K_per_cm3": 7.2e+20, "conduction_bottom_at": "near k = (1, 0.39, 0)", "distance_to_the_next_conduction_band_eV": 0.0, "hole_mass_mₑ": 21, "hole_masses_by_direction_mₑ": {"along b": 8.9, "at 22° from [101]": 40, "at 7° from [10−1]": "over 50"}, "hole_density_of_states_mass_mₑ": 16, "effective_density_of_valence_states_at_300_K_per_cm3": 1.6e+21, "valence_top_at": "zone-boundary point k = (0.5, 0.5, 0)", "distance_to_the_next_valence_band_eV": 0.0}, "ground_state": {"method": "r²SCAN", "program": "dft", "energy_above_hull_meV_per_atom": 272, "magnetic_order": "none"}, "notes_on_the_results": {"notes": ["Electrons, whose edge lies at a point near k = (1, 0.39, 0): 5.73 mₑ along b, 7.79 at 3° from c and 61 at 3° from the normal to the bc plane, with a harmonic mean of 9.39. Their density-of-states mass, with all bands and valleys, is 9.41 mₑ. At the edge's own wavevector, the next band lies 0.08 eV higher. Among the states within 0.1 eV of the edge, that vertical distance falls to zero.", "Holes, whose edge lies at the zone-boundary point k = (0.5, 0.5, 0): 8.86 mₑ along b, 39.6 at 22° from [101] and 210 at 7° from [10−1], with a harmonic mean of 21.0. Their density-of-states mass, with all bands and valleys, is 16.2 mₑ. At the edge's own wavevector, the next band lies 0.01 eV lower. Among the states within 0.1 eV of the edge, that vertical distance falls to zero."], "on_the_method": {"known_error": "We have no test on bands as narrow as its electrons' and holes', whose masses depend strongly on the functional, and whose real carriers often hop as small polarons."}}, "run_times": {"this_property": ["r²SCAN single point with band energies, 5 runs (40 atoms, 24 k-points): from 17 s (bands at 25 k-points) to 90 s (bands at 320 k-points) on 16 vCPUs (AMD EPYC), summing to 4.2 min.", "BoltzTraP2, band interpolation and Boltzmann transport (40 atoms, 25 bands, 136 irreducible k-points): 6 s on 4 vCPUs (AMD EPYC).", "Together these used 68 vCPU-minutes."]}}